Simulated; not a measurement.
{"formula": "Bi3B7O12", "space_group": "P-1", "property": "Bader charges", "method": {"name": "r²SCAN, with Bader's analysis of the density", "program": "our DFT code", "known_error": "In our tests on over 100 crystals, our DFT code's and VASP's mean charges of an element differed by 0.01 e in the median, and by about 0.3 e at most, in perchlorates, where our DFT code's match a calculation with all the electrons."}, "notes": ["Sites are numbered by element in the order of the structure's list, and are given only where an element's atoms differ by 0.05 e or more.", "A Bader charge is not an oxidation state: in a salt it's usually smaller, and in an alloy it also counts how the atoms share the space.", "Our own script averages the atoms' charges, and gives any maximum of the density on a bond between two like atoms of a non-metal or metalloid to those atoms.", "The values leave out spin–orbit coupling.", "The remaining notes are on the crystal's structure and ground state.", "The ground state's band edges weren't searched for again with spin–orbit coupling, so its gap with that may be too wide. The ground state's two gaps alone don't show whether spin–orbit coupling has inverted the bands.", "With spin–orbit coupling a gap in r²SCAN is usually too narrow, unless the bands are inverted, so it needn't be nearer the real one than the gap without."], "structure": {"cell": {"a": 6.963, "b": 9.185, "c": 9.369, "alpha": 96.54, "beta": 104.03, "gamma": 98.04}, "sites": [["Bi", "2i", 0.0163, 0.3427, 0.0107], ["Bi", "2i", 0.1311, 0.053, 0.1821], ["Bi", "2i", 0.3312, 0.7827, 0.2559], ["B", "2i", 0.1377, 0.7134, 0.5123], ["B", "2i", 0.1441, 0.2498, 0.7], ["B", "2i", 0.206, 0.3106, 0.4651], ["B", "2i", 0.2952, 0.5267, 0.7993], ["B", "2i", 0.3176, 0.0646, 0.8604], ["B", "2i", 0.4114, 0.8033, 0.9001], ["B", "2i", 0.4932, 0.6767, 0.6711], ["O", "2i", 0.0064, 0.3365, 0.4182], ["O", "2i", 0.0714, 0.7621, 0.3757], ["O", "2i", 0.1583, 0.1182, 0.7757], ["O", "2i", 0.1986, 0.3889, 0.8155], ["O", "2i", 0.2589, 0.2498, 0.593], ["O", "2i", 0.2704, 0.6559, 0.8815], ["O", "2i", 0.2889, 0.916, 0.8596], ["O", "2i", 0.3255, 0.3382, 0.375], ["O", "2i", 0.3382, 0.7233, 0.5567], ["O", "2i", 0.4144, 0.5348, 0.707], ["O", "2i", 0.447, 0.2099, 0.1888], ["O", "2i", 0.4845, 0.1664, 0.9382]], "relaxed_in": "r²SCAN", "starting_structure": "a calculated one from the Alexandria database"}, "values": {"mean_charges_e": {"Bi": 0.77, "B": 2.44, "O": -1.61}, "charges_of_unlike_sites_e": {"Bi1": 0.7, "Bi2": 0.74, "Bi3": 0.85, "O1": -1.64, "O2": -1.58, "O3": -1.61, "O4": -1.59, "O5": -1.64, "O6": -1.57, "O7": -1.64, "O8": -1.64, "O9": -1.63, "O10": -1.62, "O11": -1.57, "O12": -1.62}, "mean_basin_volumes_Å3": {"Bi": 30.1, "B": 1.4, "O": 14.9}}, "ground_state": {"method": "r²SCAN", "program": "our DFT code", "energy_above_hull_meV_per_atom": 89, "magnetic_order": "none"}, "notes_on_the_results": {"notes": ["The remaining notes are on the crystal's structure and ground state.", "At its size, the gap in r²SCAN is typically 20 to 40% too narrow, by our tests, and can be under half the real one."]}, "run_times": {"this_property": ["Our DFT code, r²SCAN single point with Bader charges (44 atoms, 80 k-points): 46 s on 16 vCPUs (AMD EPYC)."]}}